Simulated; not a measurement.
{"series": "Exchange of Cl in HfCl4 with a co-reactant, in the gas", "what_changes": "the co-reactant", "about": "These values are gathered from the members' own records, and the series may have further members that aren't given here. A pair of members is compared in the methods that have both. The methods disagree on it if two put it in opposite orders, each by more than any stated margin, and it's otherwise too close to tell if one is within that margin. Signs are counted likewise. A percentage is null where the mean size is within the margin. Agreement between methods doesn't show that they're right.", "quantities": [{"quantity": "the reaction's enthalpy at 298 K, in kJ/mol", "methods_and_checks": ["Single points, in Gaussian bases, on PBE0-D3(BJ) structures, with shared vibrational and spin–orbit terms. CCSD(T) is in a triple-zeta basis, with MP2's correction to quadruple zeta. A member may never have been made. The check that follows covers only the members that are marked as within it. On 30 measured exchange enthalpies (nearly all the mean, per ligand, of replacing all of a centre's halides, methyls or hydrides with HF or water), ωB97M-V is off by a mean of 5 kJ/mol (11%), and passes the marks that were set beforehand."], "members": [{"member": "HF, which leaves F on the centre and gives H–Cl", "note": "It's within the check.", "ωB97M-V": -23.8, "PBE0-D3(BJ)": -17.3, "r²SCAN-D4": -25.3, "ωB97M(2)": -21.1, "CCSD(T)": -25.0}, {"member": "NH3, which leaves NH2 on the centre and gives H–Cl", "ωB97M-V": 73.3, "PBE0-D3(BJ)": 76.3, "r²SCAN-D4": 77.0, "ωB97M(2)": 74.9, "CCSD(T)": 74.0}, {"member": "H2O, which leaves OH on the centre and gives H–Cl", "ωB97M-V": 9.2, "PBE0-D3(BJ)": 16.1, "r²SCAN-D4": 12.7, "ωB97M(2)": 11.0, "CCSD(T)": 6.7}, {"member": "H2S, which leaves SH on the centre and gives H–Cl", "ωB97M-V": 66.8, "PBE0-D3(BJ)": 62.6, "r²SCAN-D4": 65.6, "ωB97M(2)": 65.0, "CCSD(T)": 66.1}], "agreement": {"margin": 4.0, "all methods": {"on_each_member's_sign": {"agree": 4, "disagree": 0}, "on_each_pair's_order": {"agree": 6, "disagree": 0}}, "PBE0-D3(BJ) against ωB97M-V": {"on_each_member's_sign": {"agree": 4, "disagree": 0}, "on_each_pair's_order": {"agree": 6, "disagree": 0}, "mean_difference": 3.05, "mean_absolute_difference_as_percent_of_the_mean_size": 11.9, "mean_absolute_difference_in_changes_between_members_as_percent_of_their_mean_size": 10.5}, "r²SCAN-D4 against ωB97M-V": {"on_each_member's_sign": {"agree": 4, "disagree": 0}, "on_each_pair's_order": {"agree": 6, "disagree": 0}, "mean_difference": 1.12, "mean_absolute_difference_as_percent_of_the_mean_size": 5.7, "mean_absolute_difference_in_changes_between_members_as_percent_of_their_mean_size": 5.8}, "ωB97M(2) against ωB97M-V": {"on_each_member's_sign": {"agree": 4, "disagree": 0}, "on_each_pair's_order": {"agree": 6, "disagree": 0}, "mean_difference": 1.08, "mean_absolute_difference_as_percent_of_the_mean_size": 4.6, "mean_absolute_difference_in_changes_between_members_as_percent_of_their_mean_size": 3.9}, "CCSD(T) against ωB97M-V": {"on_each_member's_sign": {"agree": 4, "disagree": 0}, "on_each_pair's_order": {"agree": 6, "disagree": 0}, "mean_difference": -0.925, "mean_absolute_difference_as_percent_of_the_mean_size": 2.9, "mean_absolute_difference_in_changes_between_members_as_percent_of_their_mean_size": 2.9}}}, {"quantity": "the saddle point's enthalpy over the separate reactants at 298 K, in kJ/mol", "methods_and_checks": ["Single points, in Gaussian bases, on PBE0-D3(BJ) structures, with shared vibrational and spin–orbit terms. CCSD(T) is in a triple-zeta basis, with MP2's correction to quadruple zeta. A member may never have been made. The check that follows covers only the members that are marked as within it. A check on 9 measured activation energies (of β-hydride elimination from alkyls of B, Al and Ga, and of the decay of SiH4, Si2H6 and GeH4) missed its marks, as only 5 gave a saddle in PBE0. With ωB97M-V added for such saddles, 9 of the same cases give one, and ωB97M-V is off by a mean of 10 kJ/mol (6.3%), and most on Si2H6, whose saddle lies under its products. Its changes between like molecules are 83% off, and too few are clear for a verdict. Any complex of the two reactants isn't calculated here. Where a Lewis acid meets a base such as NH3 or H2O, the barrier from their complex can be higher by 100 kJ/mol or more."], "members": [{"member": "HF, which leaves F on the centre and gives H–Cl", "note": "The saddle lies below the separate reactants, which first bind to each other.", "ωB97M-V": 0.0, "PBE0-D3(BJ)": -0.9, "r²SCAN-D4": -12.1, "ωB97M(2)": 3.7, "CCSD(T)": 4.7}, {"member": "NH3, which leaves NH2 on the centre and gives H–Cl", "note": "In enthalpy the saddle lies below the separate products, so parting those takes more than this barrier.", "ωB97M-V": 69.9, "PBE0-D3(BJ)": 64.3, "r²SCAN-D4": 63.6, "ωB97M(2)": 72.2, "CCSD(T)": 73.0}, {"member": "H2O, which leaves OH on the centre and gives H–Cl", "ωB97M-V": 12.3, "PBE0-D3(BJ)": 11.7, "r²SCAN-D4": 5.5, "ωB97M(2)": 14.7, "CCSD(T)": 14.3}, {"member": "H2S, which leaves SH on the centre and gives H–Cl", "ωB97M-V": 67.8, "PBE0-D3(BJ)": 51.8, "r²SCAN-D4": 53.2, "ωB97M(2)": 68.0, "CCSD(T)": 70.2}], "agreement": {"margin": 4.0, "all methods": {"on_each_member's_sign": {"agree": 3, "disagree": 1}, "on_each_pair's_order": {"agree": 5, "disagree": 0, "too_close_to_tell": 1}}, "PBE0-D3(BJ) against ωB97M-V": {"on_each_member's_sign": {"agree": 3, "disagree": 0, "too_close_to_tell": 1}, "on_each_pair's_order": {"agree": 5, "disagree": 0, "too_close_to_tell": 1}, "mean_difference": -5.78, "mean_absolute_difference_as_percent_of_the_mean_size": 15.4, "mean_absolute_difference_in_changes_between_members_as_percent_of_their_mean_size": 19.2}, "r²SCAN-D4 against ωB97M-V": {"on_each_member's_sign": {"agree": 3, "disagree": 0, "too_close_to_tell": 1}, "on_each_pair's_order": {"agree": 5, "disagree": 0, "too_close_to_tell": 1}, "mean_difference": -9.95, "mean_absolute_difference_as_percent_of_the_mean_size": 26.5, "mean_absolute_difference_in_changes_between_members_as_percent_of_their_mean_size": 11.4}, "ωB97M(2) against ωB97M-V": {"on_each_member's_sign": {"agree": 3, "disagree": 0, "too_close_to_tell": 1}, "on_each_pair's_order": {"agree": 5, "disagree": 0, "too_close_to_tell": 1}, "mean_difference": 2.15, "mean_absolute_difference_as_percent_of_the_mean_size": 5.7, "mean_absolute_difference_in_changes_between_members_as_percent_of_their_mean_size": 4.0}, "CCSD(T) against ωB97M-V": {"on_each_member's_sign": {"agree": 3, "disagree": 0, "too_close_to_tell": 1}, "on_each_pair's_order": {"agree": 5, "disagree": 0, "too_close_to_tell": 1}, "mean_difference": 3.05, "mean_absolute_difference_as_percent_of_the_mean_size": 8.1, "mean_absolute_difference_in_changes_between_members_as_percent_of_their_mean_size": 3.3}}}]}